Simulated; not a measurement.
{"formula": "Mn2PtAl", "space_group": "I-4m2", "property": "altermagnetism and spin splitting", "method": {"name": "r²SCAN", "program": "dft", "known_error": "Its classing of a given order agreed with a second analysis for all 137 antiferromagnets in our tests, so it is as sure as the calculated order and structure."}, "notes": ["In the calculated order, spins are opposed in 3/4 of the Mn1–Mn2 pairs at 2.70 Å. An element's sites are numbered as they come in the structure. The real crystal's pattern can be another.", "The values leave out spin–orbit coupling.", "The remaining notes are on the crystal's structure and ground state.", "r²SCAN can give a metal moments that are too large, or that the real one lacks, and can choose the wrong order.", "r²SCAN's large moments on Mn made several metals' volumes over 5% too large in our tests."], "caution": "The crystal's structure or ground state is in some doubt; see the notes after the results.", "values": {"is_altermagnet": false, "largest_spin_moment_within_a_sphere_μB": 3.73}, "structure": {"cell": {"a": 3.959, "c": 7.319}, "sites": [["Mn", "2a", 0, 0, 0], ["Mn", "2c", 0, 0.5, 0.25], ["Pt", "2b", 0, 0, 0.5], ["Al", "2d", 0, 0.5, 0.75]], "relaxed_in": "r²SCAN", "starting_structure": "a calculated one from the Alexandria database"}, "ground_state": {"method": "r²SCAN", "program": "dft", "energy_above_hull_meV_per_atom": 4, "magnetic_order": "antiferromagnetic"}, "notes_on_the_results": {"notes": ["It isn't an altermagnet, since a translation takes one spin's atoms to the other's, which makes the two spins' bands the same at every k-point. None of the orders that were searched is one.", "The remaining notes are on the crystal's structure and ground state.", "In its magnetic order, a distortion strains the crystal by up to 1.2% and shifts atoms by up to 0.04 Å, which is averaged out in the structure that is given."]}}